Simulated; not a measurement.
{"formula": "C", "crystal": "diamond", "space_group": "Fd-3m", "property": "how much a point defect lowers the lattice thermal conductivity", "of": {"defect": "Mo between the atoms", "charge": 0, "unpaired_electrons": 0, "masses_amu": {"Mo": 96.0}, "1e20_per_cm3_as_percent_of_the_atoms": 0.056}, "series": ["Defects between the atoms in diamond, at a charge of 0, as scatterers of heat", "Mo between the atoms in diamond, at each charge, as a scatterer of heat", "Mo between the atoms in different crystals, at a charge of 0, as a scatterer of heat"], "method": {"programs": "VASP 6.6.1 for the forces, phono3py 4.13 for three-phonon scattering and the Boltzmann equation, FourPhonon 1.3 for four-phonon scattering, and our own scripts for the sum over the three lowest branches, isotope scattering (by Tamura's formula), relaxations, force constants and T-matrix", "steps": ["The defect's spin and starting structure were taken from a separate search of ours in VASP, among several structures.", "It was relaxed in r²SCAN in supercells of 64 and 216 sites, and from r²SCAN's structure in HSE06 and in PBEsol in 64, each at that method's own lattice constants. Since one k-point can distort a defect in the small supercell, r²SCAN relaxed it there with 4 symmetric ones, and the force that one alone then leaves was taken out of the other two methods' relaxations. Its distances and stretching constants are given for the large supercell in r²SCAN, and for the small one in the other two.", "In each of those, force constants were calculated for the guest and its first neighbours, and for any far-moved or spin-bearing atoms and their neighbours, by moves of ±0.02 Å, with symmetry used for equivalent atoms. HSE06 and PBEsol take the change from the small supercell to the large one from r²SCAN. Further out, to about 7 Å, the change in the force constants comes from the defect's strain and the pure crystal's third-order constants.", "Each phonon's rate of scattering is the T-matrix's, which holds to all orders for one defect in an endless crystal (after Mingo and others, 2010). It's averaged over the defect's orientations, multiplied by the concentration, and added to the phonon's other rates. A rate that is given for a frequency is a weighted mean over the phonons within about 12% of it, each scaled to it as the fourth power (or within about 20% and as the square, for the pure crystal's). So near a sharp resonance it can be far from the rate at that very frequency. Mass and bonds interfere, so their separate parts don't add up to the whole. A resonance here is a frequency at which one scattering channel's phase shift rises through an odd multiple of π/2, where that channel scatters as strongly as it can. It may be sharp or very broad, and is counted only if the shift goes on by at least 0.1π before it falls back. The shifts are found with the crystal's spectrum smoothed over about 0.2% of its highest frequency, so a resonance that needs a sharper feature of that spectrum, such as a flat band's edge, isn't counted. In 200 tests on coarser grids of frequencies and wavevectors, 96% gave the same result within 3%. In the others the lowest resonance moved by up to 60%, or was found on only one grid.", "The pure crystal was relaxed in each method, at 0 K and with no thermal expansion. HSE06's was relaxed in r²SCAN with the hybrid's change in the forces and stress added, as found in a supercell of 64 atoms.", "Its harmonic force constants come from moving each atom by ±0.02 Å, in r²SCAN in a supercell of 216 atoms. HSE06's and PBEsol's are those, plus the method's own difference from r²SCAN in 64 atoms. Each supercell has one k-point, away from Γ, and a cutoff of 420 eV.", "Its third- and fourth-order constants were fitted to the forces in small, randomly shaken supercells, in r²SCAN and in PBEsol. HSE06 has no fit of its own. It takes r²SCAN's, with the third order multiplied by 1.06, the ratio of the two methods' cubic forces in one shaken supercell.", "The conductivity is the lattice's alone, with three-phonon, four-phonon and natural isotope scattering, and is a mean over directions unless one is named. Relaxation times were summed over a mesh of 29,791 wavevectors, except in the three lowest branches, which our own script summed over 6,000 distinct ones that crowd towards Γ. There the three- and four-phonon rates are interpolated, with the three-phonon ones near Γ calculated on meshes two and four times as fine. For longer waves than were calculated, both are taken to fall as the square of the frequency. What the full solution of the Boltzmann equation adds to the relaxation times' result was taken from a mesh of 9,261 wavevectors, and the tunnelling between branches was added."], "known_error": "This method missed our pass mark against measurements at 300 K. For 11 impurities that give few free carriers, r²SCAN's added thermal resistivity is typically off by a factor of 1.6, either way, where the mark was 1.5. The worst three are off by 2.5 to 3, and the conductivity itself typically by 22%. Of 21 pairs of their samples that differ clearly, 15 are in the right order. A twelfth impurity gave no result. No interstitial is in that check. The change in the force constants is cut off beyond the nearest atoms, in every method alike. Against r²SCAN's own forces for a frozen sound wave, on ten dopants, that put the bonds' part of the scattering off by about 10% in the middle of the acoustic band, and by a typical factor of 1.5 (2.7 at worst) at the lowest frequencies tested, either way. Against published calculations of 12 defects, r²SCAN's added resistivity is within 40% for nine. For three shallow dopants it's about two to four times smaller than theirs, which we haven't explained."}, "results": {"r²SCAN": {"mean_conductivity_at_300_K_W_per_m_K": {"pure": 2250, "1e17 per cm³": 2220, "1e18 per cm³": 2000, "1e19 per cm³": 1230, "1e20 per cm³": 387, "1e21 per cm³": 104}, "defects_per_cm3_that_lower_it_by": {"a tenth": 8.6e+17, "half": 1.3e+19}, "with_1e20_defects_per_cm3": {"fall_at_300_K_percent": 83, "added_thermal_resistivity_at_300_K_m_K_per_kW": 2.1, "conductivity_at_300_K_with_part_of_the_scattering_W_per_m_K": {"the change of the bonds alone, as if the guest had no mass": 705}, "other_conductivities_W_per_m_K": {"at 200 K": {"pure": 4770, "with_defects": 575}, "at 400 K": {"pure": 1540, "with_defects": 350}, "at 600 K": {"pure": 964, "with_defects": 319}, "with boundaries that limit free paths to 20 nm, at 300 K": {"pure": 77.9, "with_defects": 56.3}, "with boundaries that limit free paths to 100 nm, at 300 K": {"pure": 314, "with_defects": 134}, "with boundaries that limit free paths to 1000 nm, at 300 K": {"pure": 1220, "with_defects": 225}}, "below_which_half_of_the_heat_is_carried_by_relaxation_times_at_300_K": {"frequency_THz": {"pure": 14}, "free_path_nm": {"pure": 500}}, "mean_scattering_rates_of_phonons_at_300_K_per_ns": {"4 THz": {"by_the_defects": 5.4, "by_their_bonds_alone": 0.36, "in_the_pure_crystal": 4.3}, "6 THz": {"by_the_defects": 110, "by_their_bonds_alone": 1.9, "in_the_pure_crystal": 8.7}, "8 THz": {"by_the_defects": 680, "by_their_bonds_alone": 6.2, "in_the_pure_crystal": 13}, "12 THz": {"by_the_defects": 100, "by_their_bonds_alone": 41, "in_the_pure_crystal": 19}, "16 THz": {"by_the_defects": 180, "by_their_bonds_alone": 200, "in_the_pure_crystal": 21}, "24 THz": {"by_the_defects": 170, "by_their_bonds_alone": 160, "in_the_pure_crystal": 40}}}, "lowest_resonance": {"frequency_THz": 7.2}, "the_guest's_neighbours": [{"to": "1 C", "distance_Å": 1.74, "stretching_constant_eV_per_Å2": 43.9}, {"to": "3 C", "distance_Å": 1.84, "stretching_constant_eV_per_Å2": 33.8}, {"to": "1 C", "distance_Å": 1.99, "stretching_constant_eV_per_Å2": 19.3}], "principal_stiffnesses_against_moving_that_atom_alone_eV_per_Å2": {"Mo": [60.3, 69.1, 79.1]}}, "HSE06": {"mean_conductivity_at_300_K_W_per_m_K": {"pure": 2510, "1e17 per cm³": 2470, "1e18 per cm³": 2210, "1e19 per cm³": 1350, "1e20 per cm³": 422, "1e21 per cm³": 113}, "defects_per_cm3_that_lower_it_by": {"a tenth": 7.9e+17, "half": 1.2e+19}, "with_1e20_defects_per_cm3": {"fall_at_300_K_percent": 83, "added_thermal_resistivity_at_300_K_m_K_per_kW": 2.0, "conductivity_at_300_K_with_part_of_the_scattering_W_per_m_K": {"the change of the bonds alone, as if the guest had no mass": 793}, "other_conductivities_W_per_m_K": {"at 200 K": {"pure": 5440, "with_defects": 625}, "at 400 K": {"pure": 1700, "with_defects": 382}, "at 600 K": {"pure": 1060, "with_defects": 349}, "with boundaries that limit free paths to 20 nm, at 300 K": {"pure": 79.3, "with_defects": 57.9}, "with boundaries that limit free paths to 100 nm, at 300 K": {"pure": 323, "with_defects": 139}, "with boundaries that limit free paths to 1000 nm, at 300 K": {"pure": 1300, "with_defects": 237}}, "below_which_half_of_the_heat_is_carried_by_relaxation_times_at_300_K": {"frequency_THz": {"pure": 14}, "free_path_nm": {"pure": 580}}, "mean_scattering_rates_of_phonons_at_300_K_per_ns": {"4 THz": {"by_the_defects": 5.2, "by_their_bonds_alone": 0.36, "in_the_pure_crystal": 3.3}, "6 THz": {"by_the_defects": 110, "by_their_bonds_alone": 1.9, "in_the_pure_crystal": 6.9}, "8 THz": {"by_the_defects": 670, "by_their_bonds_alone": 6.1, "in_the_pure_crystal": 11}, "12 THz": {"by_the_defects": 99, "by_their_bonds_alone": 41, "in_the_pure_crystal": 17}, "16 THz": {"by_the_defects": 180, "by_their_bonds_alone": 200, "in_the_pure_crystal": 19}, "24 THz": {"by_the_defects": 170, "by_their_bonds_alone": 160, "in_the_pure_crystal": 38}}}, "lowest_resonance": {"frequency_THz": 7.1}, "the_guest's_neighbours": [{"to": "1 C", "distance_Å": 1.73, "stretching_constant_eV_per_Å2": 46.2}, {"to": "3 C", "distance_Å": 1.82, "stretching_constant_eV_per_Å2": 36.3}, {"to": "1 C", "distance_Å": 1.97, "stretching_constant_eV_per_Å2": 20.8}], "principal_stiffnesses_against_moving_that_atom_alone_eV_per_Å2": {"Mo": [61.0, 70.4, 81.8]}}, "PBEsol": {"mean_conductivity_at_300_K_W_per_m_K": {"pure": 2220, "1e17 per cm³": 2190, "1e18 per cm³": 1970, "1e19 per cm³": 1230, "1e20 per cm³": 388, "1e21 per cm³": 103}, "defects_per_cm3_that_lower_it_by": {"a tenth": 8.7e+17, "half": 1.3e+19}, "with_1e20_defects_per_cm3": {"fall_at_300_K_percent": 83, "added_thermal_resistivity_at_300_K_m_K_per_kW": 2.1, "conductivity_at_300_K_with_part_of_the_scattering_W_per_m_K": {"the change of the bonds alone, as if the guest had no mass": 698}, "other_conductivities_W_per_m_K": {"at 200 K": {"pure": 4770, "with_defects": 574}, "at 400 K": {"pure": 1510, "with_defects": 352}, "at 600 K": {"pure": 934, "with_defects": 319}, "with boundaries that limit free paths to 20 nm, at 300 K": {"pure": 79.5, "with_defects": 57.7}, "with boundaries that limit free paths to 100 nm, at 300 K": {"pure": 319, "with_defects": 137}, "with boundaries that limit free paths to 1000 nm, at 300 K": {"pure": 1210, "with_defects": 229}}, "below_which_half_of_the_heat_is_carried_by_relaxation_times_at_300_K": {"frequency_THz": {"pure": 14}, "free_path_nm": {"pure": 490}}, "mean_scattering_rates_of_phonons_at_300_K_per_ns": {"4 THz": {"by_the_defects": 6.1, "by_their_bonds_alone": 0.42, "in_the_pure_crystal": 4.1}, "6 THz": {"by_the_defects": 180, "by_their_bonds_alone": 2.2, "in_the_pure_crystal": 8.2}, "8 THz": {"by_the_defects": 550, "by_their_bonds_alone": 7.3, "in_the_pure_crystal": 13}, "12 THz": {"by_the_defects": 94, "by_their_bonds_alone": 54, "in_the_pure_crystal": 19}, "16 THz": {"by_the_defects": 180, "by_their_bonds_alone": 200, "in_the_pure_crystal": 22}, "24 THz": {"by_the_defects": 160, "by_their_bonds_alone": 150, "in_the_pure_crystal": 42}}}, "lowest_resonance": {"frequency_THz": 6.8}, "the_guest's_neighbours": [{"to": "1 C", "distance_Å": 1.74, "stretching_constant_eV_per_Å2": 42.8}, {"to": "3 C", "distance_Å": 1.83, "stretching_constant_eV_per_Å2": 34.5}, {"to": "1 C", "distance_Å": 1.99, "stretching_constant_eV_per_Å2": 19.1}], "principal_stiffnesses_against_moving_that_atom_alone_eV_per_Å2": {"Mo": [57.7, 65.8, 76.0]}}}, "agreement": "At 300 K, 1e20 of these defects per cm³ lower the mean conductivity by 83% in r²SCAN, 83% in HSE06 and 83% in PBEsol. So the methods agree closely on the added resistivity, whose largest value is 1.09 times the smallest. The lowest resonance is at 7.2 THz in r²SCAN, 7.1 THz in HSE06 and 6.8 THz in PBEsol.", "structure": {"host": {"cell_in_Å": {"r²SCAN": {"a": 3.561}, "HSE06": {"a": 3.543}, "PBEsol": {"a": 3.555}}, "sites_in_r²SCAN": [["C", "8a", 0.125, 0.125, 0.125]], "origin_choice": 2, "starting_structure": "a measured one from the Crystallography Open Database"}, "the_guest's_place_in_r²SCAN_as_fractions_of_the_cell": [0.581, 0.663, 0.087], "nearby_atoms_in_r²SCAN_in_Å_from_the_guest_with_x_along_a_and_y_in_the_plane_of_a_and_b": [["Mo", 0.0, 0.0, 0.0], ["C", 0.35, -1.21, 1.21], ["C", -0.94, 0.95, 1.27], ["C", -0.94, -1.26, -0.95], ["C", 1.32, 0.92, -0.92], ["C", 1.56, -0.87, 0.88], ["C", 0.21, 1.69, -1.68], ["C", -1.69, -0.18, -1.7], ["C", -1.69, 1.7, 0.19], ["C", 0.14, 1.69, 1.97], ["C", 0.14, -1.97, -1.69], ["C", -1.71, -2.0, 0.13], ["C", -1.71, -0.12, 2.0], ["C", 2.03, 1.71, 0.12], ["C", 2.03, -0.12, -1.71], ["C", -2.53, 0.75, -0.74], ["C", -0.72, 2.55, -0.74], ["C", -0.72, 0.74, -2.54]]}, "notes": {"on all the methods": ["These values are for this defect alone, spread at random, with no clusters or precipitates. The higher concentrations may be far more than the crystal can dissolve.", "Spin–orbit coupling is left out.", "In r²SCAN, the added resistivity at 1e20 per cm³ changes by 1.3% without the finest mesh of wavevectors, by relaxation times.", "In the small supercell, one k-point leaves a force of up to 0.41 eV/Å in r²SCAN on the structure that was relaxed with several. So the defect feels its periodic images strongly there, and the other methods' differences from r²SCAN are less sure.", "The pure crystal's own force constants and scattering rates were calculated once beforehand, in 65 core-hours, which the runs below leave out."]}, "run_times": ["r²SCAN relaxation in VASP (65 atoms): 219 s on 32 vCPUs (Intel Xeon).", "r²SCAN relaxation in VASP, 2 runs (65 to 217 atoms): 66 to 689 s each on 16 vCPUs (AMD EPYC, Intel Xeon).", "r²SCAN force constants in VASP, 8 runs (65 to 217 atoms): 1,378 to 2,173 s each on 16 vCPUs (AMD EPYC, Intel Xeon).", "the change in the force constants, and the supercell's stability, 8 runs: 1 to 3 s each on 4 vCPUs (AMD EPYC, Intel Xeon).", "the T-matrix, and the Boltzmann equation in phono3py, 3 runs: 299 to 438 s each on 16 vCPUs (AMD EPYC, Intel Xeon).", "the scattering's phase shifts, for any resonances, 3 runs: 56 to 105 s each on 16 vCPUs (AMD EPYC, Intel Xeon).", "HSE06 relaxation in VASP (65 atoms): 685 s on 16 vCPUs (AMD EPYC).", "HSE06 force constants in VASP (65 atoms): 2,378 s on 16 vCPUs (AMD EPYC).", "PBEsol relaxation in VASP (65 atoms): 36 s on 16 vCPUs (AMD EPYC).", "PBEsol force constants in VASP (65 atoms): 1,260 s on 16 vCPUs (AMD EPYC)."]}